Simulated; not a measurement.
{"formula": "ZnSn0.625Si0.375P2", "space_group": "I-42d", "property": "random alloy", "of": {"alloy": "ZnSn1-xSixP2", "x": 0.375}, "method": {"name": "r²SCAN on a special quasirandom cell of 128 atoms, at 0 K and without the entropy of mixing; the gap is HSE06's without spin–orbit coupling, self-consistent on one k-point, plus what a dense mesh adds in the end members, and with degenerate band edges averaged", "program": "The DFT code, and icet 4.0 for the arrangement", "known_error": "In our tests on 14 alloys of tetrahedral semiconductors, the gap (with spin–orbit coupling, where that was calculated) was on average 0.2 eV narrower than the measured one (mostly at low temperature); and outside the nitrides the bowing was on average 0.1 eV off, and usually too small."}, "notes": ["The gap with spin–orbit coupling is HSE06's, less the 0.02 eV that the coupling takes from the end members' gaps in r²SCAN, in proportion.", "The distances are means over each shared site's 4 nearest atoms.", "Our list of phases has no other structure of this formula, so none was compared.", "Coordinates of k are in the reciprocal axes of the conventional cell."], "values": {"band_gap_eV": 1.94, "band_gap_with_spin_orbit_eV": 1.92, "gap_type": "indirect", "valence_top_at": "Γ", "conduction_bottom_at": "near k = (0.07, 0, 1)", "least_direct_gap_eV": 1.99, "bowing_at_this_x_eV": 0.43, "end_members_gaps_in_this_structure_eV": {"ZnSnP2": 1.68, "ZnSiP2": 1.98}, "mixing_energy_meV_per_atom": 16.5, "interaction_parameter_eV_per_shared_site": 0.282, "formation_energy_eV_per_atom": -0.307, "density_g_per_cm3": 4.16, "volume_Å3_per_atom": 21.17, "volume_above_vegards_law_percent": 0.0, "mean_nearest_neighbour_distances_Å": {"Sn–P": 2.5, "Si–P": 2.29}}, "structure": {"cell": {"a": 5.545, "c": 11.018}, "sites": [["Zn", "4a", 0, 0, 0], [{"Sn": 0.625, "Si": 0.375}, "4b", 0, 0, 0.5], ["P", "8d", 0.2427, 0.25, 0.125]], "relaxed_in": "r²SCAN", "starting_structure": "one between the relaxed ZnSnP2 and ZnSiP2, both begun in the structure of ZnSnP2, which is a calculated one from the Materials Project"}, "ground_state": {"method": "r²SCAN", "program": "dft", "energy_above_hull_meV_per_atom": 17}, "notes_on_the_results": {"notes": ["The bowing is of the gap from Γ to near k = (0.07, 0, 1), which is 1.99 eV in ZnSnP2 and 2.13 in ZnSiP2.", "The structure is the supercell's average, in ZnSnP2's symmetry, and the atoms lie up to 0.23 Å from its sites. A learned potential took the relaxation's first steps, and DFT finished it.", "The formation energy is relative to hcp Zn, grey Sn, diamond Si and black P (measured enthalpies usually start from red P or else from white P, which lies higher)."]}, "run_times": {"this_property": ["r²SCAN single point, 8 runs (8 atoms): from 5 s (32 k-points) to 12 s (128 k-points) on 4 vCPUs, summing to 70 s.", "r²SCAN relaxation, 3 runs (8 atoms): from 7 s (36 k-points, 5 steps) to 11 s (75 k-points, 5 steps) on 4 vCPUs, summing to 26 s.", "r²SCAN relaxation (128 atoms, 2×2×2 k-mesh, 4 steps): 2.2 min on 16 vCPUs (AMD EPYC).", "r²SCAN single point with band energies, 6 runs (8 atoms): from 6 s (16 k-points, bands at 5 k-points) to 11 s (75 k-points, bands at 16 k-points) on 4 vCPUs, summing to 54 s.", "r²SCAN single point with band energies (128 atoms, 1 k-point, bands at 9 k-points): 1.9 min on 16 vCPUs (AMD EPYC).", "r²SCAN+SOC single point with band energies, 3 runs (8 atoms): from 11 s (32 k-points, bands at 9 k-points) to 21 s (16 k-points, bands at 5 k-points) on 4 vCPUs, summing to 47 s.", "The learned potential PET-MAD, first guess at the structure, which DFT may not use (8 atoms): 16 s on 4 vCPUs (AMD EPYC).", "The learned potential PET-MAD, relaxations of the shaken end members, with the choice of their supercell (128 atoms): 62 s on 4 vCPUs (Intel Xeon).", "HSE06 single point with band energies, 4 runs (8 atoms, bands at 5 k-points): from 15 s to 51 s (both of those: 75 k-points) on 16 vCPUs (AMD EPYC), summing to 1.8 min.", "icet and the learned potential PET-MAD, search for a special quasirandom structure, and its relaxation to start DFT from (128 atoms): 45 s on 4 vCPUs (Intel Xeon).", "HSE06 single point with unfolded bands (128 atoms, 1 k-point, bands at 3 k-points): 28 min on 32 vCPUs (AMD EPYC).", "Together these used 17 vCPU-hours.", "Of these, the runs added for a random alloy's supercell (methods run: r²SCAN, a learned potential, HSE06, r²SCAN+SOC) used 17 vCPU-hours.", "A calculation may also rest on runs that weren't added for it.", "Its runs, timed or not, include those on its pure end members."]}}